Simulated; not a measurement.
{"formula": "YAuS2", "space_group": "R-3m", "property": "point defect", "of": {"defect": "Y on Au's site"}, "method": {"name": "r²SCAN+rVV10 supercell at one k-point, searched from several starting structures in PBEsol, corrected for its size, and set against HSE06's band edges", "program": "VASP 6.6.1, with our DFT code for the band edges and the permittivity, and pydefect 0.10.1 for the correction"}, "notes": ["Charges from +2 to 0 were calculated, in a supercell of 48 atoms whose images lie 11.2 Å apart. There, at one mean-value k-point, away from Γ, VASP relaxed nine defect structures with PBEsol, and then, with r²SCAN+rVV10, the best at each charge that the defect held. A relaxation stops, often at its first step in the second functional, once it is predicted to gain under 4 meV more in the first or 8 meV in the second, and that gain is counted. One that runs out of steps may have up to 50 meV left. The size correction (after Kumagai and Oba) uses a static permittivity of 9.0 to 10.0 by axis.", "The remaining notes are on the crystal's structure and ground state.", "The gap in r²SCAN+rVV10 is typically 20 to 30% too narrow, by our tests.", "With spin–orbit coupling a gap in r²SCAN+rVV10 is usually too narrow, so it needn't be nearer the real one than the gap without."], "caution": "Some of these results are doubtful; see the notes after them.", "structure": {"cell": {"a": 4.06, "c": 22.081}, "sites": [["Y", "3a", 0, 0, 0], ["Au", "3b", 0, 0, 0.5], ["S", "6c", 0, 0, 0.3968]], "relaxed_in": "r²SCAN+rVV10", "starting_structure": "a calculated one from the Alexandria database"}, "values": {"host_band_gap_eV": 2.76, "stable_charges": [2, 1, 0], "further_charges_may_be_stable": true, "transition_levels": [{"charges": "+2/+1", "above_valence_band_eV": 1.36, "below_conduction_band_eV": 1.4}, {"charges": "+1/0", "above_valence_band_eV": 1.51, "below_conduction_band_eV": 1.24}], "formation_energy_with_fermi_level_at_valence_band_top_eV": {"+2": -0.07, "+1": 1.29, "0": 2.8}, "formation_energy_with_fermi_level_in_mid_gap_eV": 2.67, "growth_for_these_energies": {"favours_the_defect": "most", "chemical_potentials_from_elements_at_0_K_eV": {"Y": -5.8, "Au": 0.0}, "in_equilibrium_with": ["the phases into which the crystal would decompose, in its place", "elemental Au", "solid AuS from our own calculations", "solid Y₂S₃ from the Materials Project"]}, "unpaired_electrons": {"+2": 0, "+1": 1, "0": 0}, "capture_of_a_carrier": {"charge_before": 2, "captures": "electron", "zero_phonon_line_eV": 1.4, "relaxation_energy_eV": 0.68, "mean_phonon_energy_meV": 8, "huang_rhys_factor": 89.2, "classical_barrier_to_nonradiative_capture_eV": 0.19, "emission_peak_if_radiative_eV": 0.72, "emission_width_at_300_K_eV": 0.44}}, "ground_state": {"method": "r²SCAN+rVV10", "program": "our DFT code", "energy_above_hull_meV_per_atom": 78, "magnetic_order": "none"}, "notes_on_the_results": {"notes": ["Aligned by the mean electrostatic potential, HSE06's valence-band top lies 0.41 eV below r²SCAN+rVV10's, and its conduction-band bottom 0.28 eV above r²SCAN+rVV10's, whose gap is 2.06 eV with the supercell's settings. These values leave out spin–orbit coupling, which narrows the ground state's gap by 0.18 eV. Unless it is said below, a deep level stays put while those edges move, so its depth changes by that edge's shift.", "At a charge of +2, it has 2 S at 2.59 to 2.66 Å and 2 Au at 2.89 Å, where Au had 2 S at 2.28 Å, and lies 1.6 Å off the site. At a charge of +1, with one unpaired electron and 50% of the atoms' spin on two Au and one S, it has 4 S at 2.76 to 3.01 Å and 2 Au at 2.93 to 3.04 Å, where Au had 2 S at 2.28 Å, and lies 2.0 Å off the site, and one Au atom has moved 1.5 Å off its site. At a charge of 0, it has 2 S at 2.62 Å and 3 Au at 2.76 to 3.01 Å, where Au had 2 S at 2.28 Å, and lies 1.3 Å off the site, and one Au atom has moved 1.6 Å towards the defect's site.", "These energies put the crystal 78 meV per atom above its competing phases of other formulas, so it is taken as level with them, which narrows the chemical potentials' range or fixes them.", "At a charge of +2 the defect can capture an electron from the conduction-band bottom, which frees 1.40 eV. The atoms then move, by 21.3 amu^½ Å in mass-weighted distance, and give 0.68 eV to phonons, so the emission peaks at 0.72 eV. Of that relaxation, 0.15 eV is the correction for the cell's size, mostly for the ions' polarisation beyond it. The motion and its forces are only those within the cell. By the forces that set off that motion, the phonons' mean energy is 8 meV, and so the Huang–Rhys factor is 89. That makes the band 0.17 eV wide at half its height in the cold, and 0.44 eV at 300 K. The two states' parabolas cross 0.19 eV up, which is the classical barrier to capture without light. Any error in HSE06's gap passes into these energies. Stiff modes rule the phonons' mean energy, so the Huang–Rhys factor is a lower bound. In our tests in GaN, this method's emission peaks were 0.15 to 0.9 eV too low.", "No run was made at a negative charge, since the search stops where PBEsol shows no level of the defect's own for more electrons, so such a state isn't ruled out.", "With the Fermi level less than 0.04 eV above the valence-band top its energy is below zero, so it would form until it had pushed the Fermi level back. No growth is in equilibrium with so unstable a crystal. Its own atoms' chemical potentials are on average 0.08 eV higher than those that are used, and one element's may be many times that, which would shift the formation energies, but not the levels. The supercell's shape and volume were held, and the strain around this Y reaches its images, so the formation energies may be too high or too low.", "The charge +1 is stable by only 0.08 eV, which is within this method's error, so it may not be stable at all. At a charge of +1 it has moved so far that it is really an interstitial beside a vacancy. Only the nearest neighbours are listed, so longer bonds may be left out. Where Y has a partly filled d shell, its levels are less sure, since r²SCAN misplaces such a shell. HSE06 often makes so wide a gap too narrow, by a few tenths of an eV or, in the widest, by over 2 eV, so levels may lie further from one edge or both than is given, and one just inside the true gap may be missed. The edges' error also passes into the formation energies of charged states, and of those with a shallow or localised carrier.", "The remaining notes are on the crystal's structure and ground state.", "Another structure of this formula, one built by analogy with a form of YCuS₂, in space group Pnma, lies 37 meV per atom below the crystal."], "on_the_method": {"known_error": "This sort of defect wasn't checked systematically, but donors' levels deeper than 0.1 eV were 0.4 eV from measured ones on average, and anion vacancies' 0.6 eV; formation energies were 0.5 eV off for Schottky and Frenkel pairs, nearly all in halides, and a like calculation of neutral oxygen vacancies was 0.8 eV off."}}, "run_times": {"this_property": ["Our DFT code, r²SCAN single point, 2 runs (4 atoms): 4 s (100 k-points) and 7 s (400 k-points) on 4 vCPUs (AMD EPYC).", "Our DFT code, r²SCAN single point with band energies, 4 runs (4 atoms): from 5 s (100 k-points, bands at 18 k-points) to 7 s (196 k-points, bands at 4 k-points) on 4 vCPUs, summing to 24 s.", "Our DFT code, HSE06 single point with band energies (4 atoms, 100 k-points, bands at 4 k-points): 24 s on 16 vCPUs (Intel Xeon).", "Our DFT code, r²SCAN DFPT Γ-point phonons, permittivity and Born charges with their ground state (4 atoms, 196 k-points, further k-points of its own for the field's response): 47 s on 4 vCPUs (Intel Xeon).", "pydefect, finite-size charge corrections, 16 runs: 2 to 4 s each on 4 vCPUs (AMD EPYC), summing to 41 s.", "Its runs, timed or not, include those on the perfect crystal, and any on an element, but not those behind its hull of competing phases."]}}